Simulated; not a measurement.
{"formula": "Ca2Au2In3Al", "space_group": "Cm", "property": "Bader charges", "method": {"name": "r²SCAN, with Bader's analysis of the density", "program": "our DFT code", "known_error": "In our tests on over 100 crystals, our DFT code's and VASP's mean charges of an element differed by 0.01 e in the median, and by about 0.3 e at most, in perchlorates, where our DFT code's match a calculation with all the electrons."}, "notes": ["Sites are numbered by element in the order of the structure's list, and are given only where an element's atoms differ by 0.05 e or more.", "A Bader charge is not an oxidation state: in a salt it's usually smaller, and in an alloy it also counts how the atoms share the space.", "Our own script averages the atoms' charges, and gives any maximum of the density on a bond between two like atoms of a non-metal or metalloid to those atoms.", "Electrons between the atoms, as in an electride, count as an atom's unless the density has a maximum there.", "The values leave out spin–orbit coupling."], "structure": {"cell": {"a": 10.726, "b": 4.535, "c": 7.45, "beta": 90.85}, "sites": [["Ca", "2a", 0, 0, 0], ["Ca", "2a", 0.1508, 0, 0.5139], ["Au", "2a", 0.2791, 0, 0.9777], ["Au", "2a", 0.8564, 0, 0.5143], ["In", "2a", 0.4338, 0, 0.2991], ["In", "2a", 0.4538, 0, 0.7002], ["In", "2a", 0.7094, 0, 0.196], ["Al", "2a", 0.7216, 0, 0.8069]], "relaxed_in": "r²SCAN", "starting_structure": "a calculated one from the Open Quantum Materials Database"}, "values": {"mean_charges_e": {"Ca": 1.39, "Au": -1.8, "In": -0.1, "Al": 1.11}, "charges_of_unlike_sites_e": {"Au1": -1.93, "Au2": -1.66, "In1": -0.08, "In2": -0.16, "In3": -0.05}, "mean_basin_volumes_Å3": {"Ca": 14.4, "Au": 30.6, "In": 25.8, "Al": 13.6}}, "ground_state": {"method": "r²SCAN", "program": "our DFT code", "energy_above_hull_meV_per_atom": 18, "magnetic_order": "none"}, "run_times": {"this_property": ["Our DFT code, r²SCAN single point with Bader charges (8 atoms, 540 k-points): 20 s on 16 vCPUs (AMD EPYC)."]}}